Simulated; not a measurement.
{"formula": "Mg2Pt5Si", "space_group": "Pbam", "property": "Bader charges", "method": {"name": "r²SCAN, with Bader's analysis of the density", "program": "our DFT code", "known_error": "In our tests on over 100 crystals, our DFT code's and VASP's mean charges of an element differed by 0.01 e in the median, and by about 0.3 e at most, in perchlorates, where our DFT code's match a calculation with all the electrons."}, "notes": ["Sites are numbered by element in the order of the structure's list, and are given only where an element's atoms differ by 0.05 e or more.", "A Bader charge is not an oxidation state: in a salt it's usually smaller, and in an alloy it also counts how the atoms share the space.", "Our own script averages the atoms' charges, and gives any maximum of the density on a bond between two like atoms of a non-metal or metalloid to those atoms.", "Electrons between the atoms, as in an electride, count as an atom's unless the density has a maximum there.", "The values leave out spin–orbit coupling."], "values": {"mean_charges_e": {"Mg": 1.65, "Pt": -0.89, "Si": 1.14}, "charges_of_unlike_sites_e": {"Pt1": -0.83, "Pt2": -0.96, "Pt3": -0.85}, "mean_basin_volumes_Å3": {"Mg": 4.8, "Pt": 19.7, "Si": 9.7}}, "structure": {"cell": {"a": 5.483, "b": 10.651, "c": 4.026}, "sites": [["Mg", "4g", 0.1746, 0.1427, 0], ["Pt", "2b", 0, 0, 0.5], ["Pt", "4g", 0.1873, 0.3985, 0], ["Pt", "4h", 0.0638, 0.736, 0.5], ["Si", "2d", 0, 0.5, 0.5]], "relaxed_in": "r²SCAN", "starting_structure": "a calculated one from the Alexandria database"}, "ground_state": {"method": "r²SCAN", "program": "our DFT code", "energy_above_hull_meV_per_atom": 0, "magnetic_order": "none"}, "run_times": {"this_property": ["Our DFT code, r²SCAN single point with Bader charges (16 atoms, 378 k-points): 36 s on 16 vCPUs (Intel Xeon)."]}}